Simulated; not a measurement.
{"formula": "V4Si4O13", "space_group": "P-1", "property": "band gap and magnetic moments under pressure", "method": {"name": "r²SCAN+U (U = 1 eV on V), from cells of slightly less and more volume with the shape and atoms relaxed, at 0 K", "program": "dft", "known_error": "In our tests of r²SCAN on nine mostly stiff crystals without moments, the gap's dE/d ln V was on average 1.0 eV from the measured one and its dE/dP 7 meV per GPa, though a soft crystal's error per GPa can be many times that, and those tests say nothing of a magnet's slopes."}, "notes": ["The remaining notes are on the crystal's structure and ground state.", "In our tests on oxides, the gap in r²SCAN with a U missed measured ones by 0.5 eV on average, and was about as often too wide as too narrow.", "r²SCAN+U can choose the wrong magnetic order, or give one to a crystal that really has none."], "caution": "Some of these results are doubtful; see the notes after them.", "values": {"gap_slope_with_pressure_meV_per_GPa": -4.7, "gap_slope_with_log_volume_eV": 0.59, "least_direct_gap_slope_with_log_volume_eV": 0.31, "log_moment_slope_with_log_volume": 0.12, "hydrostatic_bulk_modulus_GPa": 125}, "structure": {"cell": {"a": 6.806, "b": 7.714, "c": 9.962, "alpha": 68.47, "beta": 80.29, "gamma": 77.39}, "sites": [["V", "2i", 0.0787, 0.1952, 0.4881], ["V", "2i", 0.0703, 0.5506, 0.1263], ["V", "2i", 0.4183, 0.8035, 0.5105], ["V", "2i", 0.4188, 0.4589, 0.8799], ["Si", "2i", 0.118, 0.8534, 0.7899], ["Si", "2i", 0.2319, 0.8403, 0.2217], ["Si", "2i", 0.2321, 0.4186, 0.6682], ["Si", "2i", 0.432, 0.149, 0.2074], ["O", "2i", 0.001, 0.534, 0.6516], ["O", "2i", 0.021, 0.9745, 0.1687], ["O", "2i", 0.0746, 0.643, 0.8942], ["O", "2i", 0.1262, 0.8947, 0.6162], ["O", "2i", 0.206, 0.317, 0.8476], ["O", "2i", 0.2167, 0.7634, 0.3969], ["O", "2i", 0.2816, 0.6857, 0.1426], ["O", "2i", 0.3054, 0.2717, 0.5796], ["O", "2i", 0.3334, 0.8496, 0.8313], ["O", "2i", 0.3383, 0.364, 0.1108], ["O", "2i", 0.3795, 0.1011, 0.3829], ["O", "2i", 0.3948, -0.0172, 0.1598], ["O", "2i", 0.3994, 0.5531, 0.6537]], "relaxed_in": "r²SCAN+U (U = 1 eV on V)", "starting_structure": "a calculated one from the Materials Project"}, "ground_state": {"method": "r²SCAN+U", "program": "dft", "energy_above_hull_meV_per_atom": 78, "band_gap_eV": 0.15, "magnetic_order": "antiferromagnetic"}, "notes_on_the_results": {"notes": ["With 1% less and more volume (steps of 0.01 in ln V), and the shape and atoms relaxed, in the same magnetic order, the pressure changes by +1.27 and −1.22 GPa, which is a bulk modulus of 125 GPa. Each 1% of volume changes a by 0.27%, b by 0.32% and c by 0.37%, and the angles too.", "The r²SCAN+U gap changes by −5 meV when squeezed and by +7 meV when stretched, so dE/d ln V is 0.59 eV and dE/dP is −4.7 meV per GPa.", "The least direct gap changes by −2 meV when squeezed and by +4 meV when stretched, so its dE/d ln V is 0.31 eV and its dE/dP is −2.5 meV per GPa.", "The integral of the spin density's size, which is 0.49 μB per atom, changes by −0.12% when squeezed and by +0.12% when stretched, so d ln m/d ln V is 0.12.", "A slope of under 1 eV in the volume is within the method's error, so even its sign is unsure."]}, "run_times": {"this_property": ["r²SCAN+U relaxation in a fixed cell, 9 runs (84 atoms, 50 k-points, spin-polarised): from 2.5 min (2 steps) to 8.9 min (8 steps) on 16 vCPUs (AMD EPYC), summing to 53 min.", "r²SCAN+U single point with band energies, 3 runs (84 atoms, 50 k-points, bands at 102 k-points, spin-polarised): 3.5 to 4.3 min each on 16 vCPUs (AMD EPYC), summing to 12 min.", "Together these used 17 vCPU-hours."]}}